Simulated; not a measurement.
{"formula": "Mg3InSn", "space_group": "P2_1/m", "property": "optical response and colour of a metal", "method": {"name": "r²SCAN", "program": "dft", "known_error": "In our tests on 21 metals, its reflectance near 633 nm missed the measured one by 4 percentage points in the median, but by 19 to 28 in copper, TiN and AuAl₂, and in an earlier test by 38 in VN."}, "notes": ["The spectrum is that of independent particles, without local fields or spin–orbit coupling. The free electrons' damping isn't calculated, but taken as 0.1 eV. The transitions between bands are smeared by 0.1 eV, and their lifetimes, which would smooth peaks and dips, are left out.", "A reflectance is a flat surface's at normal incidence, and the colour is that of its mirror reflection in daylight. They and ε are means over polarisations. The film is free-standing and has that mean ε, and the sunlight is AM1.5G. The sphere is far smaller than the wavelength, and a value for a range is a mean over photon energy.", "The lowest plasmon is taken as the first energy at which ε₁ rises through zero with an ε₂ under 2, or under 5 if that zero is sharp. The strongest peak of energy loss can lie far higher. Over 8 eV ε₁ often grazes zero, so the plasmon can be many eV wide, and another zero could have counted. Its energy hasn't been tested against measurement."], "values": {"unscreened_plasma_energy_of_free_electrons_eV": 5.93, "least_unscreened_plasma_energy_over_polarisations_eV": 4.57, "polarisation_of_plasmon_and_onset": "in the direction in which the crystal conducts best", "lowest_plasmon_eV": 11.93, "interband_onset_eV": null, "reflectance_percent": {"450 nm": 84, "550 nm": 83, "633 nm": 83, "650 nm": 83}, "permittivity_at_633_nm": {"ε1": -35, "ε2": 25}, "interband_ε2": {"0.5 eV": 150, "0.75 eV": 94, "1 eV": 66, "1.25 eV": 65, "1.5 eV": 53, "2 eV": 23, "3 eV": 7.2, "5 eV": 1.3}, "plasmonic_quality_−ε1/ε2_at_633_nm": 1.4, "colour_CIELAB": {"L*": 93, "a*": 0, "b*": 0, "C*": 0}, "sunlight_absorbed_by_an_opaque_piece_percent": 18, "daylight_through_a_10_nm_film_percent": 14, "width_of_hyperbolic_range_eV": 0.0, "absorption_of_a_small_sphere_in_water_um2_per_um3": {"400 to 700 nm": 5.9, "700 to 1350 nm": 1.7}, "mean_interband_ε2_from_800_to_2500_nm": 79}, "structure": {"cell": {"a": 5.14, "b": 5.444, "c": 8.71, "beta": 106.29}, "sites": [["Mg", "2e", 0.0521, 0.25, 0.2937], ["Mg", "2e", 0.6591, 0.25, 0.4973], ["Mg", "2e", 0.8506, 0.25, 0.894], ["In", "2e", 0.2393, 0.25, 0.6705], ["Sn", "2e", 0.4577, 0.25, 0.11]], "relaxed_in": "r²SCAN", "starting_structure": "a calculated one from the Alexandria database"}, "ground_state": {"method": "r²SCAN", "program": "dft", "energy_above_hull_meV_per_atom": 149, "magnetic_order": "none"}, "notes_on_the_results": {"notes": ["The free electrons' plasma energy is 5.93 eV (6.6 along b, 6.4 nearly perpendicular to the ab plane and 4.6 at 5° from a). The plasmon is given for light polarised in the direction in which the crystal conducts best. With the transitions between bands, the lowest plasmon lies at 11.93 eV, where that polarisation's ε₁ rises through zero and ε₂, with the free electrons' part, is 0.12.", "For light polarised in the direction in which the crystal conducts best, the ε₂ of the transitions between bands is already over 1 at 0.3 eV, the lowest energy that is looked at, so no onset is given. A clear window, in which it stays under 1 just above the plasmon, is looked for only where the plasmon lies under 5 eV.", "At 633 nm, depending on the polarisation, the reflectance runs from 81 to 86%, a contrast of 4 points by the unrounded values.", "The absorption of a small sphere of it in water has no strong, clear peak between 0.5 and 5 eV, but rises to 109 μm² per μm³ by 5 eV. The sphere's plasmon needs ε₁ near −3.5 and a small ε₂.", "From 0.71 eV to 1.27 eV, ε₁ is negative for one polarisation and positive for another. But to count as hyperbolic it has to be larger in size than ε₂ in both, and no such range is 0.05 eV wide. Within that stretch it comes nearest at 1.02 eV, where ε is −75 + 69i along b and 22 + 71i at 3° from a."]}, "run_times": {"this_property": ["r²SCAN single point with independent-particle optics (10 atoms, 270 k-points, 135-point k-mesh for the optics, 125 bands, k·p interpolation between the k-points): 49 s on 16 vCPUs (Intel Xeon)."]}}